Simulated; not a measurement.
{"formula": "CuCrP2S6", "space_group": "P2_1/c", "property": "band gap", "method": {"name": "HSE06, without phonons or spin–orbit coupling", "program": "dft", "known_error": "In our tests on 44 magnetic insulators of 3d metals, HSE06 missed the measured gap, mostly an edge of absorption, by 0.7 eV on average, and was usually too wide."}, "notes": ["HSE06's band edges were sought on its k-mesh, at points where the ground state's bands lie at or near their edges, and where its own levels pointed to a narrower gap. So a place that symmetry doesn't fix is usually taken from those bands, and is only rough.", "HSE06 can open a false gap in a magnetic chalcogenide, pnictide or intermetallic compound of V, Cr, Fe, Co or Ni that is really a metal, or make a real gap far too wide: in one of our tests three times the measured one.", "Coordinates of k are in the reciprocal axes of the conventional cell.", "The remaining notes are on the crystal's structure and ground state.", "A measured crystal that otherwise matches it is reported with a distortion to a lower symmetry, which the calculated one lacks.", "r²SCAN+rVV10 can choose the wrong magnetic order, or give one to a crystal that really has none."], "caution": "The crystal's structure or ground state is in some doubt; see the notes after the results.", "values": {"band_gap_eV": 2.31, "gap_type": "indirect, but nearly direct", "valence_top_at": "near k = (0.32, 0, 0.2)", "conduction_bottom_at": "zone-boundary point k = (0.5, 0, −0.5)", "least_direct_gap_eV": 2.32, "least_direct_gap_at": "near k = (0.32, 0, 0.2)"}, "structure": {"cell": {"a": 5.935, "b": 10.295, "c": 13.448, "beta": 106.64}, "sites": [["Cu", "4e", 0.1789, 0.2481, 0.1393], ["Cr", "4e", 0.2514, 0.5851, 0.7492], ["P", "4e", 0.2057, 0.5858, 0.1677], ["P", "4e", 0.3115, 0.5786, 0.3359], ["S", "4e", 0.0034, 0.5604, 0.3777], ["S", "4e", 0.0225, 0.5711, 0.8745], ["S", "4e", 0.0228, 0.7477, 0.6298], ["S", "4e", 0.4667, 0.7419, 0.8802], ["S", "4e", 0.4856, 0.5807, 0.6267], ["S", "4e", 0.4903, 0.0719, 0.3695]], "relaxed_in": "r²SCAN+rVV10", "starting_structure": "a measured one from the Crystallography Open Database"}, "ground_state": {"method": "r²SCAN+rVV10", "program": "dft", "energy_above_hull_meV_per_atom": 0, "band_gap_eV": 1.47, "magnetic_order": "antiferromagnetic", "kind_of_order_is_decided_in_this_method": false}, "notes_on_the_results": {"notes": ["At their nearest, the two edges' k-points lie 0.28 Å⁻¹ apart.", "The remaining notes are on the crystal's structure and ground state.", "The crystal's relaxation began in space group Pc with 40 atoms in the primitive cell, and ended within 0.03 Å of the higher symmetry of space group P2_1/c.", "The magnetic order is undecided, since the lowest states are too close to rank with confidence.", "The gap depends on the order: in r²SCAN+rVV10 and on the same k-points, another state, with a net moment of 3.0 μB per formula unit, has a gap that is 0.08 eV narrower."]}, "run_times": {"this_property": ["HSE06 single point with band energies (40 atoms, 12 k-points, bands at 4 k-points, spin-polarised): 2.5 min on 32 vCPUs (AMD EPYC)."]}}